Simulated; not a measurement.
{"formula": "AgGaAl2", "space_group": "R-3m", "property": "Bader charges", "method": {"name": "r²SCAN, with Bader's analysis of the density", "program": "our DFT code", "known_error": "In our tests on over 100 crystals, our DFT code's and VASP's mean charges of an element differed by 0.01 e in the median, and by about 0.3 e at most, in perchlorates, where our DFT code's match a calculation with all the electrons."}, "notes": ["A Bader charge is not an oxidation state: in a salt it's usually smaller, and in an alloy it also counts how the atoms share the space.", "Our own script averages the atoms' charges, and gives any maximum of the density on a bond between two like atoms of a non-metal or metalloid to those atoms.", "Electrons between the atoms, as in an electride, count as an atom's unless the density has a maximum there."], "values": {"mean_charges_e": {"Ag": -0.84, "Ga": -0.84, "Al": 0.84}, "mean_basin_volumes_Å3": {"Ag": 20.8, "Ga": 20.4, "Al": 12.6}}, "structure": {"cell": {"a": 2.992, "c": 25.63}, "sites": [["Ag", "3a", 0, 0, 0], ["Ga", "3b", 0, 0, 0.5], ["Al", "6c", 0, 0, 0.2494]], "relaxed_in": "r²SCAN", "starting_structure": "a calculated one from the Alexandria database"}, "ground_state": {"method": "r²SCAN", "program": "our DFT code", "energy_above_hull_meV_per_atom": 45, "magnetic_order": "none"}, "run_times": {"this_property": ["Our DFT code, r²SCAN single point with Bader charges (4 atoms, 3,456 k-points): 19 s on 4 vCPUs (AMD EPYC)."]}}